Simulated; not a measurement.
{"formula": "La2RhAu3Ga4", "space_group": "P-4m2", "property": "Bader charges", "method": {"name": "r²SCAN, with Bader's analysis of the density", "program": "our DFT code", "known_error": "In our tests on over 100 crystals, our DFT code's and VASP's mean charges of an element differed by 0.01 e in the median, and by about 0.3 e at most, in perchlorates, where our DFT code's match a calculation with all the electrons."}, "notes": ["Sites are numbered by element in the order of the structure's list, and are given only where an element's atoms differ by 0.05 e or more.", "A Bader charge is not an oxidation state: in a salt it's usually smaller, and in an alloy it also counts how the atoms share the space.", "Our own script averages the atoms' charges, and gives any maximum of the density on a bond between two like atoms of a non-metal or metalloid to those atoms.", "Electrons between the atoms, as in an electride, count as an atom's unless the density has a maximum there.", "The values leave out spin–orbit coupling."], "structure": {"cell": {"a": 4.392, "c": 10.518}, "sites": [["La", "2g", 0, 0.5, 0.2494], ["Rh", "1a", 0, 0, 0], ["Au", "1b", 0.5, 0.5, 0], ["Au", "2g", 0, 0.5, 0.6346], ["Ga", "1c", 0.5, 0.5, 0.5], ["Ga", "1d", 0, 0, 0.5], ["Ga", "2g", 0, 0.5, 0.8777]], "relaxed_in": "r²SCAN", "starting_structure": "a calculated one from the Alexandria database"}, "values": {"mean_charges_e": {"La": 1.65, "Rh": -0.77, "Au": -1.24, "Ga": 0.29}, "charges_of_unlike_sites_e": {"Au1": -0.99, "Au2": -1.36}, "mean_basin_volumes_Å3": {"La": 22.1, "Rh": 21.3, "Au": 25.2, "Ga": 15.5}}, "ground_state": {"method": "r²SCAN", "program": "our DFT code", "energy_above_hull_meV_per_atom": 27, "magnetic_order": "none"}, "run_times": {"this_property": ["Our DFT code, r²SCAN single point with Bader charges (10 atoms, 432 k-points): 48 s on 4 vCPUs (AMD EPYC)."]}}